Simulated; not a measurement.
{"formula": "Ni2Sc2O7", "space_group": "Fd-3m", "property": "point defect", "of": {"defect": "Mg on Sc's site"}, "method": {"name": "HSE06 supercell at one k-point, with the atoms held where r²SCAN left them after a search in PBEsol, and corrected for its size", "program": "VASP 6.6.1, with our DFT code for the band gap and the permittivities, and pydefect 0.10.1 for the correction"}, "notes": ["VASP then ran HSE06 on six of the defect's structures and on the perfect cell, with the atoms held. Those are the states that were stable in r²SCAN or might become so, and the hybrid hasn't tested any other charge. The valence-band top is the perfect cell's highest level, moved by r²SCAN's step from its k-point to the true top, and the gap of 2.0 eV is HSE06's by our DFT code.", "Each charge's spin was chosen at a k-point that splits degenerate levels, and in PBEsol unless another came close there, so a higher one may be the true one. Only the nearest neighbours are listed, so longer bonds may be left out. The host's Ni may turn high-spin beside a defect, which wasn't sought, so lower states may have been missed."], "caution": "Some of these results are doubtful; see the notes after them.", "values": {"host_band_gap_eV": 2.0, "stable_charges": [0, -1], "further_charges_may_be_stable": true, "transition_levels": [{"charges": "0/-1", "above_valence_band_eV": 0.49, "below_conduction_band_eV": 1.52}]}, "structure": {"origin_choice": 2, "cell": {"a": 9.449}, "sites": [["Ni", "16c", 0, 0, 0], ["Sc", "16d", 0.5, 0.5, 0.5], ["O", "8b", 0.375, 0.375, 0.375], ["O", "48f", 0.335, 0.125, 0.125]], "relaxed_in": "r²SCAN", "starting_structure": "a guess, made by putting other elements into another crystal's structure, and relaxing or resizing it with learned potentials"}, "ground_state": {"method": "r²SCAN", "program": "our DFT code", "energy_above_hull_meV_per_atom": 0, "magnetic_order": "none"}, "notes_on_the_results": {"notes": ["Charges from +3 to −1 were calculated, in a supercell of 88 atoms whose images lie 9.4 Å apart. There, at one mean-value k-point, away from Γ, VASP relaxed 19 defect structures with PBEsol, and then, with r²SCAN, the best at each charge that the defect held. A relaxation stops, often at its first step in the second functional, once it is predicted to gain under 4 meV more in the first or 8 meV in the second, and that gain is counted. One that runs out of steps may have up to 50 meV left. The size correction (after Kumagai and Oba) uses a static permittivity of 22.", "A charge of +1 or +2 isn't counted, since its last carriers may belong to the host, and stay near the defect only in so small a cell. But it may be a real state of the defect.", "As the Fermi level rises through the gap, the defect's charge seems to go from +2 to +1, then 0, then −1. (+2/+1) isn't settled, and came out 0.03 eV above the valence-band top and 1.97 eV below the conduction-band bottom. (+1/0) isn't settled, and came out 0.09 eV above the valence-band top and 1.92 eV below the conduction-band bottom. (0/−1) lies 0.49 eV above the valence-band top and 1.52 eV below the conduction-band bottom.", "Counting from the valence-band top, the study from r²SCAN's energies, in the same gap, has (0/−1) at 0.77 eV.", "At a charge of −1, it has 8 O at 2.02 to 2.31 Å, where Sc had 8 O at 2.05 to 2.29 Å. At a charge of 0, with one unpaired electron and 48% of the atoms' spin on one O, it has 8 O at 2.00 to 2.48 Å, where Sc had 8 O at 2.05 to 2.29 Å. At a charge of +1, with two unpaired electrons and 36% of the atoms' spin on four O, it has 8 O at 2.00 to 2.32 Å, where Sc had 8 O at 2.05 to 2.29 Å. At a charge of +2, with three unpaired electrons and 44% of the atoms' spin on six O, it has 8 O at 2.00 to 2.31 Å, where Sc had 8 O at 2.05 to 2.29 Å.", "At a charge of +3, HSE06 leaves a force of 1.1 eV/Å, net of any in the perfect cell, on an atom of a localised state that misses being stable by 0.25 eV, so that state might gain up to some tenths of an eV by relaxing.", "That near the valence-band top, and at so high a charge, (+2/+1) may not lie in the gap at all, given the error of the correction for the cell's size.", "The remaining notes are on the crystal's structure and ground state.", "At its size, the gap in r²SCAN is typically 20 to 40% too narrow, by our tests, and can be under half the real one."], "on_the_method": {"known_error": "Only two deep acceptors' levels were checked, which were 0.06 and 0.13 eV deeper than measured."}}, "run_times": {"this_property": ["Our DFT code, r²SCAN single point (22 atoms, 4×4×4 k-mesh): 8 s on 4 vCPUs (Intel Xeon).", "Our DFT code, HSE06 single point (22 atoms, 4×4×4 k-mesh): 49 s on 16 vCPUs (Intel Xeon).", "Our DFT code, r²SCAN single point with band energies (22 atoms, 5×5×5 k-mesh, bands at 4 k-points): 10 s on 4 vCPUs (Intel Xeon).", "Our DFT code, r²SCAN DFPT Γ-point phonons, permittivity and Born charges with their ground state (22 atoms, 5×5×5 k-mesh, further k-points of its own for the field's response): 97 s on 16 vCPUs (Intel Xeon).", "pydefect, finite-size charge corrections, 34 runs: 2 to 4 s each on 4 vCPUs, summing to 76 s.", "Its runs, timed or not, include those on the perfect crystal, and the semilocal search for the defect's structures."]}}